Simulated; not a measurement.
{"formula": "Ti2VIr3", "space_group": "Pmmm", "property": "orbital make-up of the electronic states", "method": {"name": "r²SCAN, with Löwdin's projections of the states", "program": "our DFT code", "known_error": "In our tests on 61 crystals, our DFT code and VASP agreed within 0.05 eV on a centre and 1 point on a share nine times in ten, but another choice of orbitals often changes a share by 10 to 60% of itself, and typically moves a centre by 0.1 eV, or by 0.3 for an early metal's d and 0.7 for a metal's p."}, "notes": ["Our DFT code projects the states on free atoms' orbitals, made orthogonal by Löwdin's method, and our own script averages over energy, so counts and shares are approximate.", "A shell's centre is the mean energy of the middle 80% of its filled states, over all its element's atoms, and its marks are the means around their 10% and 90% points. Its count includes its share of the bonds, so a formally empty shell has one too.", "Energies are from the Fermi level, and states are counted down to −12 eV, or −17 for Ti 3d and V 3d. A shell may have gaps between its marks, so its centre is a mean and needn't be a level. Weight in a distant band can pull a mark far out, and the centre too.", "Densities of states are of both spins, and are converged to about 5%, except beside narrow peaks and in dips. Those at the Fermi level are averaged over about 0.1 eV, so beside a steep edge they take in its tail.", "The rest of the states lies in shells that aren't named, such as most elements' outer s, or in no orbital, as between the atoms. Most metals' empty p shells aren't projected on, so their neighbours' counts and shares take in part of that weight.", "These states are calculated without spin–orbit coupling, which would split Ir 5d.", "The remaining notes are on the crystal's structure and ground state.", "r²SCAN can give a metal moments that are too large, or that the real one lacks, and can choose the wrong order."], "caution": "The crystal's structure or ground state is in some doubt; see the notes after the results.", "structure": {"cell": {"a": 2.875, "b": 5.772, "c": 10.493}, "sites": [["Ti", "4u", 0, 0.243, 0.3314], ["V", "2m", 0, 0.2735, 0], ["Ir", "1d", 0.5, 0, 0.5], ["Ir", "1h", 0.5, 0.5, 0.5], ["Ir", "2s", 0.5, 0, 0.1475], ["Ir", "2t", 0.5, 0.5, 0.1712]], "relaxed_in": "r²SCAN", "starting_structure": "a calculated one from the Alexandria database"}, "values": {"filled_shells": {"Ti 3d": {"electrons_per_atom": 2.8, "centre_eV": -2.71, "lower_mark_eV": -5.3, "upper_mark_eV": -0.3}, "V 3d": {"electrons_per_atom": 3.8, "centre_eV": -2.61, "lower_mark_eV": -5.4, "upper_mark_eV": -0.4}, "Ir 5d": {"electrons_per_atom": 7.9, "centre_eV": -3.63, "lower_mark_eV": -5.5, "upper_mark_eV": -1.6}}, "states_at_the_fermi_level_per_eV_per_atom": 0.82, "mean_states_per_eV_per_atom_in_ranges_from_the_fermi_level": {"−1.5 to 0 eV": 0.66, "−0.3 to 0 eV": 0.75, "0 to 0.3 eV": 0.9, "0 to 1.5 eV": 1.2}, "shares_at_the_fermi_level_percent": {"Ti 3d": 48, "Ir 5d": 21, "V 3d": 20, "the rest": 11}, "states_at_the_fermi_level_per_eV_per_atom_of_its_element": {"Ti 3d": 1.18, "V 3d": 0.98, "Ir 5d": 0.35}}, "ground_state": {"method": "r²SCAN", "program": "our DFT code", "energy_above_hull_meV_per_atom": 70, "magnetic_order": "ferromagnetic", "kind_of_order_is_decided_in_this_method": false}, "notes_on_the_results": {"notes": ["Within 1.5 eV of the Fermi level the density of states, per eV and atom and averaged over about 0.1 eV, is highest (1.58) at +1.15 eV. Within 1.5 eV of the Fermi level it is lowest (0.57) at −0.60 eV.", "The remaining notes are on the crystal's structure and ground state.", "The crystal's relaxation began in space group P4/mmm with 6 atoms in the primitive cell, and didn't keep that symmetry.", "The magnetic order is undecided, since an order that lay near or below parallel spins in rougher runs has no final run on this structure."]}, "run_times": {"this_property": ["Our DFT code, r²SCAN single point with density of states (24 atoms, 192 k-points, 1,127-point k-mesh for the density of states, spin-polarised): 4.0 min on 16 vCPUs (AMD EPYC)."]}}